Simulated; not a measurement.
{"formula": "VSe2", "space_group": "R-3m", "property": "relaxed structure and formation energy", "method": {"name": "r²SCAN+rVV10", "program": "dft", "known_error": "On layered crystals in our tests, it missed measured formation enthalpies by 0.08 eV per atom and volumes by 1.9% on average. Its competing phases and elements may have used any of our builds. Put on one zero, their energies agreed within 0.13 meV per atom in nine of ten, but about one magnetic run in fifty ended in another state."}, "notes": ["A learned potential took the relaxation's first steps, and DFT finished it. No distortion of lower symmetry was looked for, except any that an order of spins or orbitals brings, so the crystal may be unstable against one.", "The hull is built from a list of measured and predicted phases of these elements, in the same method. Most of those were relaxed by a learned potential and then loosely by DFT, which in a few left the potential's cell as it was.", "In our tests the cohesive energies of 22 transition metals missed by 0.4 eV per atom on average, and a compound carries its elements' errors in proportion.", "The states at the Fermi level are averaged over about 0.1 eV.", "The formation energy is relative to bcc V and trigonal Se.", "Without a U, r²SCAN+rVV10 can turn an insulating sulfide or selenide with moments into a metal, as r²SCAN did GaV₄S₈ in our tests, though most such metals had no gap in HSE06 either.", "r²SCAN+rVV10 can give a metal moments that are too large, or that the real one lacks, and can choose the wrong order."], "caution": "Some of these results are doubtful; see the notes after them.", "values": {"formation_energy_eV_per_atom": -0.84, "energy_above_hull_meV_per_atom": 17, "cohesive_energy_eV_per_atom": 4.29, "band_gap_eV": 0.0, "states_at_fermi_level_per_eV_per_atom": 0.44, "unenhanced_sommerfeld_coefficient_mJ_per_K2_per_mol_of_atoms": 1.04, "density_g_per_cm3": 5.51, "volume_Å3_per_atom": 20.98, "magnetic_order": "ferromagnetic", "kind_of_order_is_decided_in_this_method": false, "net_moment_μB_per_formula_unit": 1.08, "dimensions_of_bonding": 2, "is_polar": false, "nearest_neighbours_Å": {"V–Se": 2.49}, "neighbours": {"V": "6 Se at 2.49 Å [VSe₆ octahedron, angles 86 to 94°]", "Se": "3 V at 2.49 Å"}, "shortest_distances_of_other_pairs_Å": {"V–V": 3.4}, "lowest_mixture_of_other_formulas": [{"formula": "V5Se8", "space_group": "C2/m", "share_of_atoms": 0.747, "formation_energy_eV_per_atom": -0.987, "structure_is_from": "the Materials Project"}, {"formula": "V2Se9", "space_group": "C2/c", "share_of_atoms": 0.253, "formation_energy_eV_per_atom": -0.471, "structure_is_from": "the Materials Project"}], "energy_above_that_mixture_meV_per_atom": 17}, "structure": {"cell": {"a": 3.397, "c": 18.897}, "sites": [["V", "3a", 0, 0, 0], ["Se", "6c", 0, 0, 0.252]], "relaxed_in": "r²SCAN+rVV10", "before_relaxation": {"source": "a calculated one from the Alexandria database", "space_group": "R-3m", "cell": {"a": 3.35, "c": 20.984}, "sites": [["V", "3a", 0, 0, 0], ["Se", "6c", 0, 0, 0.2582]]}}, "notes_on_the_results": {"notes": ["Through its 6 Se, V shares edges with 6 V.", "The strongest bonds, judged by their lengths, form layers, and the shortest contact between those is Se–Se at 3.77 Å.", "Another structure of this formula, one built by analogy with a form of TaSe₂, in space group R3m, lies 11 meV per atom below the crystal. That structure has a formation energy of −0.851 eV per atom and 20.6 Å³ per atom, and is listed with 3 atoms in its primitive cell. On its own mesh of k-points, that structure's gap is 0.3 eV in r²SCAN+rVV10 (a full calculation may find another magnetic order, and a gap that differs by about 1 eV).", "Another structure of this formula, one from the Materials Project in space group P-3m1, lies 6 meV per atom below the crystal.", "The magnetic order is undecided, since the lowest states are too close to rank with confidence."]}, "run_times": {"relaxation_and_ground_state": ["The learned potential PET-OMat, first guess at the structure, which DFT may not use (3 atoms): 7 s on 4 vCPUs (Intel Xeon).", "r²SCAN+rVV10 single point, 8 runs: from 3 s (3 atoms, 864 k-points, light settings) to 7 s (3 atoms, 196 k-points, spin-polarised) on 4 vCPUs (AMD EPYC), summing to 43 s.", "r²SCAN+rVV10 single point, 8 runs (spin-polarised, light settings): from 5 s (6 atoms, 392 k-points) to 19 s (12 atoms, 400 k-points) on 16 vCPUs (AMD EPYC), summing to 77 s.", "r²SCAN+rVV10 relaxation, 9 runs (spin-polarised): from 8 s (3 atoms, 722 k-points, 2 steps) to 66 s (12 atoms, 1,200 k-points, 4 steps) on 16 vCPUs, summing to 4.3 min.", "r²SCAN+rVV10 single point with band energies (3 atoms, 4,800 k-points, bands at 396 k-points, spin-polarised): 18 s on 16 vCPUs (AMD EPYC).", "Together these used 98 vCPU-minutes."]}}